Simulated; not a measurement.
{"formula": "C11H6Fe3N2O8S2", "space_group": "P-1", "property": "Bader charges", "method": {"name": "r²SCAN+rVV10, with Bader's analysis of the density", "program": "our DFT code", "known_error": "In our tests on over 100 crystals, our DFT code's and VASP's mean charges of an element differed by 0.01 e in the median, and by about 0.3 e at most, in perchlorates, where our DFT code's match a calculation with all the electrons."}, "notes": ["Sites are numbered by element in the order of the structure's list, and are given only where an element's atoms differ by 0.05 e or more.", "A Bader charge is not an oxidation state: in a salt it's usually smaller, and in an alloy it also counts how the atoms share the space.", "Our own script averages the atoms' charges, and gives any maximum of the density on a bond between two like atoms of a non-metal or metalloid to those atoms.", "The remaining notes are on the crystal's structure and ground state.", "In a crystal of molecules, the gap in r²SCAN+rVV10 was typically 35 to 45% narrower than by G₀W₀ in our tests."], "values": {"mean_charges_e": {"Fe": 0.83, "C": 0.88, "O": -1.19, "N": -1.28, "H": 0.19, "S": -0.61}, "charges_of_unlike_sites_e": {"Fe1": 0.83, "Fe2": 0.9, "Fe3": 0.76, "C1": 1.01, "C2": 1.06, "C3": 1.0, "C4": 1.01, "C5": 0.98, "C6": 1.02, "C7": 0.34, "C8": 0.35, "C9": 0.92, "C10": 1.01, "C11": 0.99, "H1": 0.46, "H2": 0.46, "H3": 0.03, "H4": 0.05, "H5": 0.08, "H6": 0.07}, "mean_basin_volumes_Å3": {"Fe": 9.3, "C": 9.4, "O": 19.4, "N": 14.5, "H": 5.3, "S": 24.8}}, "structure": {"cell": {"a": 8.356, "b": 9.68, "c": 11.651, "alpha": 79.27, "beta": 73.14, "gamma": 68.09}, "sites": [["Fe", "2i", 0.0712, 0.2294, 0.2885], ["Fe", "2i", 0.111, 0.5751, 0.2112], ["Fe", "2i", 0.3482, 0.3094, 0.2019], ["C", "2i", 0.0848, 0.0903, 0.2021], ["C", "2i", 0.1401, 0.3296, 0.7469], ["C", "2i", 0.1411, 0.6854, 0.0733], ["C", "2i", 0.1321, 0.0979, 0.4101], ["C", "2i", 0.1476, 0.6892, 0.2947], ["C", "2i", 0.1605, 0.7002, 0.6593], ["C", "2i", 0.4298, 0.2524, 0.628], ["C", "2i", 0.4342, 0.2114, 0.7608], ["C", "2i", 0.4542, 0.4445, 0.1591], ["C", "2i", 0.4651, 0.2043, 0.0776], ["C", "2i", 0.4794, 0.183, 0.2957], ["O", "2i", 0.0892, 0.0012, 0.1479], ["O", "2i", 0.1598, 0.756, 0.983], ["O", "2i", 0.1686, 0.759, 0.3553], ["O", "2i", 0.1771, 0.0171, 0.489], ["O", "2i", 0.3119, 0.6476, 0.6262], ["O", "2i", 0.4359, 0.9035, 0.6443], ["O", "2i", 0.4522, 0.486, 0.872], ["O", "2i", 0.4584, 0.8661, 0.0029], ["N", "2i", 0.2388, 0.2991, 0.6359], ["N", "2i", 0.2481, 0.2858, 0.8212], ["H", "2i", 0.1884, 0.3381, 0.5623], ["H", "2i", 0.2051, 0.3015, 0.9099], ["H", "2i", 0.4725, 0.0908, 0.785], ["H", "2i", 0.478, 0.3456, 0.589], ["H", "2i", 0.5046, 0.159, 0.573], ["H", "2i", 0.5219, 0.253, 0.7862], ["S", "2i", 0.1065, 0.388, 0.1248], ["S", "2i", 0.1291, 0.3967, 0.365]], "relaxed_in": "r²SCAN+rVV10", "starting_structure": "a measured one from the Crystallography Open Database"}, "ground_state": {"method": "r²SCAN+rVV10", "program": "our DFT code", "energy_above_hull_meV_per_atom": 284, "magnetic_order": "none"}, "notes_on_the_results": {"notes": ["The basins leave out 5% of the cell, where the density is under 0.001 electrons per bohr³.", "The remaining notes are on the crystal's structure and ground state.", "Its volume ends 9% smaller than in the measured structure from which it began. The calculation leaves out thermal and zero-point expansion."]}, "run_times": {"this_property": ["Our DFT code, r²SCAN+rVV10 single point with Bader charges (64 atoms, 60 k-points): 2.5 min on 16 vCPUs (Intel Xeon)."]}}